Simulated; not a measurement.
{"formula": "Mg2Al3", "space_group": "R-3m", "property": "relaxed structure and formation energy", "method": {"name": "r²SCAN", "program": "dft", "known_error": "On alloys and other crystals with few anions or none in our tests, it missed measured formation enthalpies by 0.05 eV per atom and volumes by 1.5% on average. Its competing phases and elements may have used any of our builds. Put on one zero, their energies agreed within 0.13 meV per atom in nine of ten, but about one magnetic run in fifty ended in another state."}, "notes": ["A learned potential took the relaxation's first steps, and DFT finished it. No distortion of lower symmetry was looked for, except any that an order of spins or orbitals brings, so the crystal may be unstable against one.", "The hull is built from a list of measured and predicted phases of these elements, in the same method. Most of those were relaxed by a learned potential and then loosely by DFT, which in a few left the potential's cell as it was.", "The states at the Fermi level are averaged over about 0.1 eV.", "A label such as Al1 counts that element's sites, in the structure's order.", "The formation energy is relative to hcp Mg and fcc Al."], "structure": {"cell": {"a": 2.972, "c": 36.139}, "sites": [["Mg", "6c", 0, 0, 0.2039], ["Al", "3a", 0, 0, 0], ["Al", "6c", 0, 0, 0.3951]], "relaxed_in": "r²SCAN", "before_relaxation": {"source": "a calculated one from the Alexandria database", "space_group": "R-3m", "cell": {"a": 2.96, "c": 37.391}, "sites": [["Mg", "6c", 0, 0, 0.2035], ["Al", "3a", 0, 0, 0], ["Al", "6c", 0, 0, 0.396]]}}, "values": {"formation_energy_eV_per_atom": 0.055, "energy_above_hull_meV_per_atom": 68, "cohesive_energy_eV_per_atom": 2.78, "band_gap_eV": 0.0, "states_at_fermi_level_per_eV_per_atom": 0.35, "unenhanced_sommerfeld_coefficient_mJ_per_K2_per_mol_of_atoms": 0.82, "density_g_per_cm3": 2.34, "volume_Å3_per_atom": 18.43, "magnetic_order": "none", "dimensions_of_bonding": 3, "is_polar": false, "nearest_neighbours_Å": {"Al–Al": 2.82, "Mg–Mg": 2.97}, "neighbours": {"Mg": "9 Mg (6 at 2.97 and 3 at 3.19 Å) and 3 Al at 2.99 Å [cuboctahedron]", "Al1": "12 Al (6 at 2.82 and 6 at 2.97 Å) [cuboctahedron]", "Al2": "9 Al (3 at 2.82 and 6 at 2.97 Å) and 3 Mg at 2.99 Å [cuboctahedron]"}, "lowest_mixture_of_other_formulas": [{"formula": "MgAl2", "space_group": "P6_3/mmc", "share_of_atoms": 0.75, "formation_energy_eV_per_atom": -0.012, "structure_is_from": "the Materials Project"}, {"formula": "Mg3Al2", "space_group": "P4_132", "share_of_atoms": 0.25, "formation_energy_eV_per_atom": -0.018, "structure_is_from": "OQMD"}], "energy_above_that_mixture_meV_per_atom": 68}, "measured": ["Measured on Mg2Al3 (β', R3m): Sommerfeld coefficient 1.32 mJ/(K²·mol of atoms) (heat capacity).", "Measured on Al3Mg2 (β, Fd-3m): density 2.3 g/cm³ (298 K).", "Measured on Al3Mg2 (β, Fd-3m): density 2.2 g/cm³.", "Measured on Al3Mg2 (β, Fd-3m): density 2.25 g/cm³ (approximate value)."], "notes_on_the_results": {"notes": ["Another structure of this formula, one from the Materials Project in space group I4_1/amd, lies 60 meV per atom above the crystal.", "No moments survive from a start with parallel spins."]}, "run_times": {"relaxation_and_ground_state": ["The learned potential PET-MAD, first guess at the structure, which DFT may not use (5 atoms): 16 s on 4 vCPUs (AMD EPYC).", "r²SCAN single point, 4 runs (5 atoms): from 6 s (121 k-points, spin-polarised) to 8 s (361 k-points, spin-polarised, light settings) on 4 vCPUs (AMD EPYC), summing to 28 s.", "r²SCAN relaxation (5 atoms, 512 k-points, 6 steps): 11 s on 4 vCPUs (AMD EPYC).", "r²SCAN relaxation (5 atoms, 1,323 k-points, 5 steps): 6 s on 16 vCPUs (AMD EPYC).", "r²SCAN single point with band energies (5 atoms, 675 k-points, bands at 254 k-points): 12 s on 4 vCPUs (AMD EPYC).", "Together these used 6.1 vCPU-minutes."]}}